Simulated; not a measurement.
{"fragment": "cyclo[C(CC)CHCHC(CH)CHCH]", "formula": "C9H5", "face": "Ru(0001)", "about": "Part of a network of reactions for the thermal atomic layer deposition of Ru on itself. The slab was cut from the crystal at rev-vdW-DF2's lattice (a = 2.711, c = 4.276 Å), and is 6.4 Å thick, with its lowest 50% of atoms held. In rev-vdW-DF2's tests of this slab with Cl, CO and an adatom, a finer k-mesh than the energies' moved an energy of adsorption by up to 0.01 eV (0.5%), a wider cell (where the site was the same) by 0.01 eV (0.6%), and more held layers by 0.07 eV (3.3%), where the percentages are of those energies' mean size.", "method": "Plane-wave PAW DFT. rev-vdW-DF2 made the structures and vibrations, from starts that learned potentials proposed, and r²SCAN+rVV10, optB88-vdW and RPBE are single points on those structures. optB88-vdW is close kin to rev-vdW-DF2, so their agreement shows little, and RPBE has no dispersion, so it binds large fragments too weakly. A star marks what is adsorbed. Each fragment is alone in its cell on a clean face, where a film that grows is crowded and rough. Energies are electronic, with no zero-point energy unless they say so. The slab is Ru64, with its lowest 32 atoms held, in a cell of 1.02 nm² by 22.5 Å, with a dipole correction. Its k-mesh is 2×2 shifted for structures and 3×3 shifted for energies, which are extrapolated from a Gaussian smearing of 0.2 eV. Each energy had a search for lower electronic states. rev-vdW-DF2's also tested for a magnet, and the other methods have spin only where it found one. Free molecules and solids were relaxed in rev-vdW-DF2 too, in cells and meshes of their own, and each method has one cutoff for them and the slab. Atoms count as bonded within 1.22 times the sum of their covalent radii plus 0.1 Å, and hollows of different stacking aren't told apart. Wavenumbers are with the slab held still, so by the reduced mass the stretch of a bond to one of its atoms is too low, by up to about half where that atom is much the lighter.", "search": "The learned potential PET-MAD relaxed 112 starts, which were made by docking it at random sites. It then tried 96 changes to the lowest. Another learned potential relaxed 144 more starts. DFT relaxed 2 of the proposed structures.", "known_errors": ["Against 9 binding energies of H, O and small molecules on Ru, Rh and Ir, derived from measurements, the mean absolute error was 0.33 eV (29% of the mean size) in rev-vdW-DF2, 0.49 (43%) in r²SCAN+rVV10, 0.33 (29%) in optB88-vdW and 0.29 (25%) in RPBE. In rev-vdW-DF2, all of them were too strong. RPBE's error is mostly that of NH₃ and two alkanes, which it binds too weakly or not at all. In rev-vdW-DF2, 7 differences between them of over 0.2 eV (0.61 on average) were 25% off, and 100% had the right sign. So rev-vdW-DF2 missed our pass mark (0.2 eV and 25%, with differences under 50% off and 85% right in sign). Trends between faces are barely tested. No measured case had a halogen, a precursor or a large ligand, or was on Mo or a compound.", "A random 75 early fragments were searched again, about three times as hard and from another seed. In rev-vdW-DF2 that found a state over 0.1 eV lower (3% of a mean formation energy) in 6 of them, by at most 0.8 eV. The larger ones among them had had about 50 to 65 starts on PET-MAD, where later ones have 112."], "first_starts_that_became_something_else_on_PET-MAD": {"cyclo[C(CC)CHCHCCHCHCH]*": 2, "cyclo[C(CC)CHCC(CH)CHCH]* + H*": 2, "[C][C][C]1[CH][CH][C]2[CH][CH]2[CH]1*": 2, "cyclo[C(CHCH)CCCHCCHCH]*": 1, "others": 4}, "formation_energy_eV": {"reaction": "9 CH4(g) → cyclo[C(CC)CHCHC(CH)CHCH]* + 15.5 H2(g)", "rev-vdW-DF2": 8.54, "r²SCAN+rVV10": 9.56, "optB88-vdW": 8.86, "RPBE": 11.96, "range": "3.42 eV, 35% of their mean size (1.02 eV without RPBE)", "signs": "agree"}, "in_rev-vdW-DF2": {"bonded": "C to 3 Ru (×3); C to 1 Ru (×6)", "bonds_to_the_slab_Å": {"C1–Ru(s)": [1.99, 2.11, 2.17], "C2–Ru(s)": [2.12, 2.34, 2.51], "C3–Ru(s)": [2.25], "C4–Ru(s)": [2.24], "C6–Ru(s)": [2.26], "C8–Ru(s)": [2.18], "C9–Ru(s)": [2.06, 2.19, 2.39], "C11–Ru(s)": [2.2], "C13–Ru(s)": [2.28]}, "own_bonds_Å": {"C1–C2": 1.37, "C2–C3": 1.45, "C3–C4": 1.44, "C4–C6": 1.46, "C6–C8": 1.45, "C8–C9": 1.46, "C8–C11": 1.46, "C3–C13": 1.48, "C11–C13": 1.42}, "bader_charge_e": -1.35, "bader_charges_e": {"C1": -0.45, "C2": -0.32, "C3": -0.03, "C4": -0.1, "C6": -0.1, "C8": -0.05, "C9": -0.39, "C11": -0.1, "C13": -0.11}, "work_function_eV": {"clean": 5.3, "with_it": 4.43}, "d_band_centre_of_the_bonded_atoms_when_clean_eV": -1.46, "largest_move_of_a_slab_atom_Å": 0.17, "wavenumbers_cm-1": "147 158 213 306 316 323 346 380 411 435 474 492 503 528 543 586 605 649 697 746 761 793 810 833 940 990 1045 1063 1091 1173 1215 1258 1317 1353 1376 1421 1448 2800 3058 3061 3069 3071", "poses_and_their_eV_above_it_on_the_structures_mesh": [["C to 3 Ru (×3); C to 1 Ru (×6)", 0.0], ["C to 3 Ru (×3); C to 1 Ru (×6)", 0.13]], "structure_Å": "C1 0.00 0.00 1.37; C2 -0.17 -1.32 1.69; C3 0.52 -2.53 2.09; C4 -0.17 -3.79 2.22; H5 -1.21 -3.79 2.57; C6 0.59 -5.04 2.26; H7 0.10 -5.93 2.66; C8 2.03 -5.00 2.12; C9 2.77 -6.16 1.63; H10 2.71 -7.11 2.20; C11 2.72 -3.72 2.23; H12 3.74 -3.74 2.62; C13 1.99 -2.51 2.20; H14 2.45 -1.58 2.56; Ru(s) -1.51 -0.90 0.11; Ru(s) 1.34 -0.83 -0.03; Ru(s) -0.05 1.52 0.10; Ru(s) -0.12 -3.22 0.05; Ru(s) 1.26 -5.56 0.16; Ru(s) 2.60 -7.90 0.00; Ru(s) 4.02 -5.63 0.07; Ru(s) 2.69 -3.13 0.12"}, "run_times": ["a search for a fragment's poses with the learned potential PET-MAD (78 atoms): 586 s on 16 vCPUs (AMD EPYC).", "relaxations with a learned potential, and not DFT (78 atoms): 21 s on one shared H100.", "rev-vdW-DF2 relaxation of a slab, 3 runs (64 to 78 atoms): 29 to 132 s each on 16 vCPUs (AMD EPYC).", "rev-vdW-DF2 single point on a slab, with a search for lower electronic states, 3 runs (64 to 78 atoms): 16 to 326 s each on 16 vCPUs (AMD EPYC).", "r²SCAN+rVV10 single point on a slab, with a search for lower electronic states, 2 runs (64 to 78 atoms): 130 to 148 s each on 16 vCPUs (AMD EPYC).", "optB88-vdW single point on a slab, with a search for lower electronic states, 2 runs (64 to 78 atoms): 32 to 72 s each on 16 vCPUs (AMD EPYC).", "RPBE single point on a slab, with a search for lower electronic states, 2 runs (64 to 78 atoms): 24 to 54 s each on 16 vCPUs (AMD EPYC).", "rev-vdW-DF2 force constants of an adsorbate by finite differences in the DFT code, 3 runs (78 atoms): 457 to 623 s each on 16 vCPUs (AMD EPYC)."]}